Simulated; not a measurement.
{"formula": "RbCeMgBr6", "space_group": "P-31c", "property": "relaxed structure and formation energy", "method": {"name": "r²SCAN+U (U = 1 eV on Ce)", "program": "dft", "known_error": "On oxides and halides of Ce and uranium in our tests, it missed measured formation enthalpies by 0.04 eV per atom on average."}, "notes": ["A learned potential took the relaxation's first steps, and DFT finished it. No distortion of lower symmetry was looked for, except any that an order of spins or orbitals brings, so the crystal may be unstable against one.", "The hull is built from a list of measured and predicted phases of these elements, in the same method. Most of those were relaxed by a learned potential and then loosely by DFT, which in a few left the potential's cell as it was.", "The energies of the metals with a U, and of O₂, F₂ and Cl₂, each have a shift that is fitted to measured formation enthalpies.", "Our list of phases has no other structure of this formula, so none was compared.", "The electrons with a U may settle in several states, and this is the lowest that a search found in this cell. The moment on Ce is the spin alone, without the orbital moment, which opposes the spin and is usually larger.", "In our tests on UO₂, CeO₂ and CeF₃, the gap in r²SCAN+U was about 1 to 3 eV too narrow (against the measured gaps in Chen and Kaltsoyannis, J. Phys. Chem. C 126, 11426, 2022; Lukens et al., Chemical Science, 2023; and Itoh et al., Journal of Luminescence, 2009).", "r²SCAN+U can choose the wrong magnetic order, or give one to a crystal that really has none."], "caution": "Some of these results are doubtful; see the notes after them.", "structure": {"cell": {"a": 7.298, "c": 14.984}, "sites": [["Rb", "2b", 0, 0, 0], ["Ce", "2c", "1/3", "2/3", 0.25], ["Mg", "2d", "2/3", "1/3", 0.25], ["Br", "12i", 0.0238, 0.3806, 0.6437]], "relaxed_in": "r²SCAN+U (U = 1 eV on Ce)", "before_relaxation": {"source": "a calculated one from the Alexandria database", "space_group": "P-31c", "cell": {"a": 7.351, "c": 15.192}, "sites": [["Rb", "2b", 0, 0, 0], ["Ce", "2c", "1/3", "2/3", 0.25], ["Mg", "2d", "2/3", "1/3", 0.25], ["Br", "12i", 0.0222, 0.3827, 0.6444]]}}, "values": {"formation_energy_eV_per_atom": -2.006, "energy_above_hull_meV_per_atom": 32, "band_gap_eV": 2.14, "gap_is_direct": true, "least_direct_gap_eV": 2.14, "density_g_per_cm3": 3.5, "volume_Å3_per_atom": 38.39, "magnetic_order": "ferromagnetic", "kind_of_order_is_decided_in_this_method": false, "net_moment_μB_per_formula_unit": 1.0, "dimensions_of_bonding": 3, "is_polar": false, "nearest_neighbours_Å": {"Mg–Br": 2.7, "Ce–Br": 2.92, "Rb–Br": 3.45}, "neighbours": {"Rb": "6 Br at 3.45 Å [RbBr₆ octahedron, angles 85 to 95°]", "Ce": "6 Br at 2.92 Å [CeBr₆ octahedron, angles 79 to 96°]", "Mg": "6 Br at 2.70 Å [MgBr₆ octahedron, angles 87 to 96°]", "Br": "1 Mg at 2.70 Å, 1 Ce at 2.92 Å and 1 Rb at 3.45 Å"}, "lowest_mixture_of_other_formulas": [{"formula": "Rb2CeBr5", "space_group": "Pnma", "share_of_atoms": 0.444, "formation_energy_eV_per_atom": -2.176, "structure_is_from": "the Materials Project"}, {"formula": "MgBr2", "space_group": "P-3m1", "share_of_atoms": 0.333, "formation_energy_eV_per_atom": -1.716, "structure_is_from": "the Materials Project"}, {"formula": "CeBr3", "space_group": "P6_3/m", "share_of_atoms": 0.222, "formation_energy_eV_per_atom": -2.246, "structure_is_from": "the Materials Project"}], "energy_above_that_mixture_meV_per_atom": 32}, "notes_on_the_results": {"notes": ["Through its 6 Br, Ce shares edges with 3 Mg. Through its 6 Br, Mg shares edges with 3 Ce. That count leaves out Rb.", "The formation energy is relative to bcc Rb, Ce's fitted energy, hcp Mg and solid Br₂.", "The magnetic order is undecided, since the lowest states are too close to rank with confidence. The spins lie 7.3 Å or more apart and hardly couple, so they would be paramagnetic at all but the lowest temperatures.", "Occupations of the f shells' natural orbitals, out of 1 for each spin, with U = 1 eV on Ce: Ce, majority 1.00, 0.04, 0.03 × 2, 0.01 × 3 and minority 0.02 × 3, 0.01 × 3, 0.00.", "The band gap is direct, at M. Both edges of the gap belong to the majority spin."]}, "run_times": {"relaxation_and_ground_state": ["The learned potential PET-MAD, first guess at the structure, which DFT may not use (18 atoms): 14 s on 4 vCPUs (AMD EPYC).", "r²SCAN+U single point, 9 runs (18 atoms): from 30 s (12 k-points, spin-polarised, light settings) to 64 s (18 k-points, spin-polarised) on 4 vCPUs (Intel Xeon), summing to 7.0 min.", "r²SCAN+U single point, 4 runs (36 atoms, spin-polarised, light settings): from 20 s (6 k-points) to 61 s (16 k-points) on 16 vCPUs (Intel Xeon), summing to 2.2 min.", "r²SCAN+U search for the lowest filling of the orbitals, 2 runs (18 atoms, 4 k-points, spin-polarised, light settings): 24 s to 2.5 min each on 4 vCPUs (Intel Xeon).", "r²SCAN+U relaxation, 3 runs (18 atoms, spin-polarised): from 50 s to 1.7 min (both of those: 75 k-points, 2 steps) on 16 vCPUs (Intel Xeon), summing to 4.3 min.", "r²SCAN+U single point with band energies, 2 runs (18 atoms, 75 k-points, spin-polarised): 28 s (bands at 12 k-points) and 69 s (bands at 30 k-points) on 16 vCPUs.", "Together these used 2.8 vCPU-hours."]}}